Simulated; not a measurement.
{"formula": "ZnCr2S4", "space_group": "Fd-3m", "property": "relaxed structure and ground state", "method": {"name": "r²SCAN", "program": "dft", "in_general": "The crystal is relaxed with density functional theory in a plane-wave PAW code, using r²SCAN, a meta-GGA functional, with spin. DFT starts from a learned potential's guess (PET-MAD or PET-OMat) where that lies near the starting structure, and from the starting structure too where the guess goes far. A few collinear magnetic orders are tried wherever a moment survives, and the relaxation keeps the starting symmetry unless such an order lowers it. All this is at 0 K, for perfectly ordered crystals, without zero-point energy, spin–orbit coupling, a Hubbard U or long-range dispersion forces."}, "values": {"volume_Å3_per_atom": 17.87, "density_g_per_cm3": 3.95, "formation_energy_eV_per_atom": -1.072, "cohesive_energy_eV_per_atom": 3.97, "band_gap_eV": 0.93, "least_direct_gap_eV": 1.07, "magnetic_order": "ferromagnetic", "net_spin_moment_μB_per_formula_unit": 6.0, "largest_atomic_spin_moment_μB": 2.77}, "structure": {"origin_choice": 2, "cell": {"a": 10.002}, "sites": [["Zn", "8a", 0.125, 0.125, 0.125], ["Cr", "16d", 0.5, 0.5, 0.5], ["S", "32e", 0.2596, 0.2596, 0.2596]], "relaxed_in": "r²SCAN", "starting_structure": "a measured one from the Crystallography Open Database", "before_relaxation": {"space_group": "Fd-3m", "origin_choice": 2, "cell": {"a": 9.974}, "sites": [["Zn", "8a", 0.125, 0.125, 0.125], ["Cr", "16d", 0.5, 0.5, 0.5], ["S", "32e", 0.2596, 0.2596, 0.2596]]}}, "measured": ["Measured at an unlisted temperature: a = 9.974 Å (Wittlinger et al., Physics and Chemistry of Minerals, 1997; COD 9006521). The relaxed volume is 0.8% larger. In the measured cell, the relaxed fractional coordinates put every atom within 0.01 Å of its measured place."], "notes_on_the_results": {"notes": ["Relaxed ZnCr₂S₄: space group Fd-3m, 14 atoms in the primitive cell, 17.87 Å³ per atom, 3.95 g/cm³", "Neighbours: Zn has 4 S at 2.33 Å [ZnS₄ tetrahedron]. Cr has 6 S at 2.41 Å [CrS₆ octahedron, angles 85 to 95°]. S has 1 Zn at 2.33 Å and 3 Cr at 2.41 Å. The shortest Cr–Cr distance is 3.54 Å.", "Formation energy: −1.072 eV per atom, from hcp Zn (space group P6_3/mmc), antiferromagnetic bcc Cr (space group Im-3m) and orthorhombic S₈ (space group Fddd).", "Magnetism: ferromagnetic, with a net moment of 6.00 μB per formula unit (μ₀M = 0.559 T). The moments within atomic spheres, whose radii are about 0.4 of each atom's shortest bond and so grow with it, are Cr 2.77, S −0.06 μB.", "This is the lowest state found from seven collinear starts. On the structure relaxed from parallel spins, rougher runs with fewer k-points give the states these energies in meV per Cr, by the share of Cr–Cr pairs that are opposed: parallel, 0; 1/4 at 3.54 Å and half at 6.13 Å, +3.2; 1/3 at 3.54 Å and 2/3 at 6.13 Å, +3.5; 2/3 at 3.54 Å and 1/3 at 6.13 Å, +17.3. With each relaxed and with the full k-points, the best other state lies 1.5 meV per Cr higher. The gap depends on that small lead: on the k-points of the final runs in r²SCAN, the opposed order at +1.5 meV per Cr has a gap about 0.7 eV wider than this one's. The list leaves out further states, from +19.3 up.", "Band gap (r²SCAN): 0.93 eV, from the top of the valence bands at a point near k = (0.42, 0.42, 0) in the majority spin to the bottom of the conduction bands at Γ in the other. The least direct gap within one spin is 1.07 eV, at Γ. Here k is in the reciprocal axes of the conventional cell."]}, "run_times": {"this_calculation": ["r²SCAN single point, 9 runs: from 4 s (14 atoms, 4×4×4 k-mesh, light settings) to 22 s (28 atoms, 32 k-points, spin-polarised, light settings) on 4 vCPUs, summing to 2.2 min.", "r²SCAN single point (28 atoms, 108 k-points, spin-polarised): 58 s on 16 vCPUs (Intel Xeon).", "r²SCAN relaxation (14 atoms, 4×4×4 k-mesh, spin-polarised, 5 steps): 34 s on 4 vCPUs (AMD EPYC).", "r²SCAN relaxation (28 atoms, 36 k-points, spin-polarised, 5 steps): 91 s on 16 vCPUs (AMD EPYC).", "r²SCAN single point with band energies (14 atoms, 6×6×6 k-mesh, bands at 30 k-points, spin-polarised): 8 s on 16 vCPUs (AMD EPYC).", "r²SCAN single point with band energies (14 atoms, 6×6×6 k-mesh, bands at 9 k-points, spin-polarised): 30 s on 4 vCPUs (Intel Xeon).", "Together these used 55 vCPU-minutes."]}}